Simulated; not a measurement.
{"formula": "BaEr2Si3O10", "space_group": "P2_1/m", "property": "refractive index and optical absorption", "method": {"name": "r²SCAN by independent particles, moved to HSE06's gap, without excitons, local fields, phonons or spin–orbit coupling", "program": "our DFT code"}, "notes": ["The 4f electrons of Er are held in the core, so every transition from or to them is missing, and the real crystal can absorb light below these onsets.", "The onsets share the error of HSE06's gap. In our tests on 19 crystals other than halides to which it gave over 6 eV, HSE06 missed the measured gap, mostly an edge of absorption, by 0.65 eV on average, and was usually too narrow.", "The remaining notes are on the crystal's structure and ground state.", "Er is calculated as trivalent, with its 4f electrons held in the core, so their moment and levels are left out. Its PAW file is pslibrary's, regenerated with an added f projector that was set by agreement with VASP.", "The gap in r²SCAN is usually too narrow, but the 4f levels that are left out, above all Pr's and Tb's, can really lie inside a wide gap, and make the real one narrower still."], "values": {"refractive_index_at_long_wavelengths": 1.71, "electronic_permittivity": 2.94, "refractive_index_at_589_nm": 1.73, "refractive_index_at_589_nm_by_polarisation": {"along b": 1.72, "at 43° from c": 1.73, "at 26° from a": 1.74}, "birefringence_at_long_wavelengths": 0.021, "birefringence_at_589_nm": 0.022, "abbe_number": 66, "onset_of_direct_absorption_at_1_per_μm_eV": 7.14, "onset_above_band_gap_eV": 0.5, "onset_of_direct_absorption_at_10_per_μm_eV": 8.01, "direct_absorption_at_589_nm_per_μm": 0, "efficiency_of_an_ideal_solar_cell_0.5_μm_thick_by_direct_absorption_percent": 0.0}, "structure": {"cell": {"a": 5.376, "b": 12.154, "c": 6.822, "beta": 106.68}, "sites": [["Ba", "2e", 0.2396, 0.25, 0.4812], ["Er", "4f", 0.1549, 0.5999, 0.1823], ["Si", "2e", 0.4196, 0.25, 0.0119], ["Si", "4f", 0.3048, 0.5599, 0.7131], ["O", "2e", 0.1241, 0.25, 0.8637], ["O", "2e", 0.634, 0.25, 0.8881], ["O", "4f", 0.1034, 0.5488, 0.8528], ["O", "4f", 0.1612, 0.6207, 0.5008], ["O", "4f", 0.438, 0.056, 0.6924], ["O", "4f", 0.4519, 0.1426, 0.162]], "relaxed_in": "r²SCAN", "starting_structure": "a measured one from the Crystallography Open Database"}, "ground_state": {"method": "r²SCAN", "program": "our DFT code", "energy_above_hull_meV_per_atom": 0, "magnetic_order_without_4f_moments": "none"}, "notes_on_the_results": {"notes": ["Every transition is moved up by 1.04 eV, which makes the least direct gap 6.64 eV, as in HSE06. That is also its band gap.", "The transition across r²SCAN's least direct gap, at Γ, is forbidden or nearly so: its Kane energy 2|p|²/m is under 0.01 eV. The first transition at that point whose mean Kane energy is 1 eV or more lies 1.08 eV higher.", "Direct absorption that is under 1 per μm, but can still matter in a thick piece, begins at the least direct gap of 6.64 eV.", "Some polarisation reaches 1 per μm at 7.03 eV, and at 7.59 eV all of them do, a spread of 0.57 eV. The first polarisation lies at 20° from c and the last at 52° from c, 72° apart.", "Up to 14 eV, the mean ε₂, smoothed, has peaks of 3.8 at 9.8 eV and 3.4 at 12.2 eV."], "on_the_method": {"known_error": "We have no test with 4f electrons held in the core, and in our tests on 54 other crystals with direct gaps over 1.2 eV, it missed the refractive index measured below the gap by 3% on average."}}, "run_times": {"this_property": ["Our DFT code, HSE06 single point with band energies (32 atoms, 12 k-points, bands at 7 k-points): 3.9 min on 16 vCPUs (AMD EPYC).", "Our DFT code, r²SCAN single point with independent-particle optics, 2 runs (32 atoms, 40 k-points): 24 s (1 k-point for the optics, 95 empty bands) and 5.8 min (129 empty bands) on 16 vCPUs (AMD EPYC).", "Together these used 2.7 vCPU-hours."]}}